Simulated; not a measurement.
{"title": "On bare monoclinic ZrO₂(-111), BBr₃ hands one Br to one Zr atom, while the rest of it bonds to an O atom", "sort": "barrier of a ligand's transfer to an oxide", "process": "A model of a step in thermal atomic layer etching. Materials and reagents are varied systematically, so this pair needn't be a known or workable etch.", "equation": "O* + BBr₃ → O–BBr₂* + Br*", "notation": "A star marks what is bound to the surface. Each gas is the one written molecule, though some would condense or form dimers, as those of Al and Ga do strongly.", "surface": "bare monoclinic ZrO₂(-111). The reacting atom is one of the top Zr atoms, chosen for its low coordination. It starts with 6 O as neighbours. Only paths that hand the ligand to that atom were searched.", "series": [{"series": "On oxides, BBr₃ hands one Br to a metal atom, while the rest of it bonds to an O atom", "what_changes": "the surface", "here": "bare monoclinic ZrO₂(-111)"}], "method": {"slab": "The slab was cut from the bulk crystal, with 3 trilayers, of which the lowest is held. Its back is bare and relaxed. For this record DFT relaxed all but the 36 held atoms of the slab's 108 (Zr₃₆O₇₂), in a periodic cell of 11.97 by 12.18 Å at 114° (1.33 nm²) that is 25 Å high.", "dft": "Plane-wave PAW DFT, with a cutoff of 540 eV (around which the plane waves fade out), the Γ point alone, Gaussian smearing of 0.02 eV and a dipole correction. Each gas is one molecule in a box, at the same cutoff. Structures were converged on r²SCAN+rVV10's own forces, to 0.03 eV/Å unless a doubt says otherwise, by our optimiser, in which a learned potential only chooses the next point. Each energy is then a single point with a search for lower electronic states, magnetic ones included. The values in HSE06-D3(BJ), rev-vdW-DF2, RPBE and ωB97M-V are such single points on r²SCAN+rVV10's structures, and not those methods' own minima or saddles. RPBE has no dispersion term, so can put a state that dispersion binds, as it does a large adsorbed molecule, far too high.", "search": "Paths were searched with the potential PET-MAD (PET-MAD-S 1.6, learned from r²SCAN without spin), with D3(BJ) added. From 24 choices of reacting atoms it relaxed 197 poses with the bonds half made, tried to climb from 11 of them to saddles, and drove the bonds from 20 other starts, and found 27 paths, repeats included. The choices were of these sorts: B goes to a bridging O of the same Zr atom; B goes to a bridging O that isn't bonded to that Zr atom. 3 of the lowest paths were then tried in DFT. The record gives one that runs downhill from the gas if there is one, and otherwise the lowest, preferring those without side reactions. Each saddle has a negative curvature in DFT, and was followed down on both sides. A lower path, or another reaction altogether, may exist. The chosen path began with the reagent's centre already on the anion, so DFT also sought the way there, by drawing that bond apart.", "zero_point_terms": "They are harmonic, from the vibrations of 12 atoms at and around the reacting bonds, with all the others held.", "warnings": "The optimiser's points go through the program's interface for dynamics, which can warn of a trajectory's energy whenever the search jumps to an unrelated structure. A real change of electronic state at a given structure shows against its single point, and is then listed as a doubt."}, "known_errors": ["This sort of step hasn't been checked against measurements on surfaces.", "A search with twice the effort and another seed led DFT to a highest saddle or a product over 0.1 eV lower in 8 of 28 repeated cases (by up to 1.19 eV), and to another sort of outcome in 3. On bare oxides alone, it found a lower one in 4 of 7. A finer k-mesh changed 14 cases' energies by 0.003 eV on average (0.4% of their mean size), and by at most 0.01.", "Molecules and crystals passed our check of the changes between like cases, against measured or tabulated enthalpies, which include the vibrations that these energies lack. r²SCAN+rVV10's mean errors, with their shares of the enthalpies' mean size, were 0.17 eV (5%) for 19 sublimations of halides, 0.10 eV (9%) for 13 gaseous dimers and adducts, 0.31 eV (33%) for 9 gas reactions that each exchange two to four F for Cl (half of it from InF₃ alone) and 0.33 eV (35%) for 4 reactions that form gaseous acetylacetonates. In the first two groups its values mostly lie above the enthalpies. On r²SCAN+rVV10's structures the four shares were 4, 8, 50 and 52% in HSE06-D3(BJ); 11, 10, 39 and 46% in rev-vdW-DF2; 43, 42, 41 and 53% in RPBE; 4, 5, 35 and 24% in ωB97M-V.", "Energies are electronic ones, extrapolated to no smearing, with no zero-point, thermal or entropy terms and no spin–orbit coupling. They hold for this slab and coverage, and the slab's size wasn't varied for this case.", "Products in which the halogen has also taken the site of one of the surface's O weren't sought, so the series leave out the few that turned up. "], "doubts": ["Some of these results are doubtful; see the notes after them."], "reacting_bonds": {"site_and_mechanism": "B goes to a bridging O of the same Zr atom", "bonds_to_form": ["Br110–Zr99", "B109–O106"], "bonds_to_break": ["B109–Br110"], "bonds_free_to_break_or_stay": ["O106–Zr99"]}, "outcome": "One saddle was found on the path.", "values": [{"quantity": "barrier, for a later part of the step", "definition": "The energy of the saddle less that of the path's start.", "eV": {"r²SCAN+rVV10": 0.03, "HSE06-D3(BJ)": 0.05, "rev-vdW-DF2": 0.03, "RPBE": 0.02, "ωB97M-V": 0.03}, "agreement": "The slab's 4 methods with dispersion span 0.02 eV.", "zero_point_term_to_add_eV": {"r²SCAN+rVV10": -0.01}}, {"quantity": "saddle's energy from the gas, for a later part of the step", "definition": "The energy of the saddle less that of the reactants apart. It's negative where the saddle lies below the gas's level.", "eV": {"r²SCAN+rVV10": -3.1, "HSE06-D3(BJ)": -3.4, "rev-vdW-DF2": -2.73, "RPBE": -1.44, "ωB97M-V": -3.24}, "agreement": "The slab's 4 methods with dispersion agree on the sign, and span 0.67 eV, or 22% of r²SCAN+rVV10's value. RPBE, without dispersion, has the same sign as r²SCAN+rVV10.", "zero_point_term_to_add_eV": {"r²SCAN+rVV10": 0.03}}, {"quantity": "reverse barrier, for a part of the step", "definition": "The energy of the saddle less that of the path's end.", "eV": {"r²SCAN+rVV10": 0.25, "HSE06-D3(BJ)": 0.21, "rev-vdW-DF2": 0.23, "RPBE": 0.28, "ωB97M-V": 0.29}, "agreement": "The slab's 4 methods with dispersion span 0.08 eV, or 32% of r²SCAN+rVV10's value.", "zero_point_term_to_add_eV": {"r²SCAN+rVV10": -0.01}}, {"quantity": "adsorption energy", "definition": "The energy of the path's start less that of the reactants apart. It's negative where the gas binds. That state is a chemically bound adduct, with B109–O106 formed. Only places near the reacting sites were searched.", "eV": {"r²SCAN+rVV10": -3.13, "HSE06-D3(BJ)": -3.45, "rev-vdW-DF2": -2.75, "RPBE": -1.46, "ωB97M-V": -3.27}, "agreement": "The slab's 4 methods with dispersion agree on the sign, and span 0.70 eV, or 22% of r²SCAN+rVV10's value. RPBE, without dispersion, has the same sign as r²SCAN+rVV10.", "zero_point_term_to_add_eV": {"r²SCAN+rVV10": 0.04}}, {"quantity": "reaction energy", "definition": "The energy of the path's end less that of the reactants apart. It's negative where the step releases energy. The product is the minimum in which this path ends, and may not be the lowest.", "eV": {"r²SCAN+rVV10": -3.35, "HSE06-D3(BJ)": -3.61, "rev-vdW-DF2": -2.95, "RPBE": -1.73, "ωB97M-V": -3.53}, "agreement": "The slab's 4 methods with dispersion agree on the sign, and span 0.66 eV, or 20% of r²SCAN+rVV10's value. RPBE, without dispersion, has the same sign as r²SCAN+rVV10.", "zero_point_term_to_add_eV": {"r²SCAN+rVV10": 0.04}}], "rate_constants": {"about": "log₁₀ of rates in s⁻¹ over one saddle at one site, by harmonic transition-state theory. Each takes its method's energies, and r²SCAN+rVV10's quantum vibrations of the atoms that the zero-point terms cover, with those under 50 cm⁻¹ raised to that. The spread is that of the methods with dispersion. It isn't the whole error, since tunnelling, other paths, anharmonic motion and the other atoms' entropy are left out. None is given where a barrier is too low for the theory, or from a molecule that the method binds by under 3kT. They haven't been checked against measurements, and aren't rates of growth or etching.", "tables": [{"of": "Backwards from the path's end over the saddle. That saddle is only a later part's, and an earlier one may lie higher.", "rates": [{"celsius": 150, "log10_per_second": {"r²SCAN+rVV10": 9.3, "HSE06-D3(BJ)": 9.8, "rev-vdW-DF2": 9.6, "RPBE": 8.9, "ωB97M-V": 8.8}, "spread_in_decades": 1.0}, {"celsius": 250, "log10_per_second": {"r²SCAN+rVV10": 9.9, "HSE06-D3(BJ)": 10.2, "rev-vdW-DF2": 10.1, "RPBE": 9.5, "ωB97M-V": 9.5}, "spread_in_decades": 0.7}, {"celsius": 350, "log10_per_second": {"r²SCAN+rVV10": 10.2, "HSE06-D3(BJ)": 10.5, "rev-vdW-DF2": 10.4, "RPBE": 10.0, "ωB97M-V": 9.9}, "spread_in_decades": 0.6}]}]}, "notes": ["The ligand lands beside the reacting atom, on Zr88 and Zr98, and not Zr99.", "A separate search over sites and conformers found no product of this equation alone that lies more than 0.05 eV below this path's."], "states": {"about": "All of these are r²SCAN+rVV10's, unless a key names another method. An atom's number is its place in the cell, and a bonded neighbour is any atom within about 1.3 times the sum of the covalent radii, which at a saddle can be a mere contact. Energies count from the surface before the step, with any arriving gas far away. An imaginary wavenumber is from DFT's curvature along a direction that the optimiser's model gave, so its size is a lower limit. Stiff vibrations are the harmonic ones above 1300 cm⁻¹, of the atoms around the reacting bonds alone. A slab's gap and edges are those of the whole thin slab at its k-points, surface states and underside included, so they aren't the material's own. Where a molecule has no bound empty level, its LUMO is a state of its box. The dipole is the whole cell's, and is positive where its positive end is on top.", "in_order": [{"state": "the surface before the step", "is": "a minimum", "lengths_Å": {"O106–Zr99": 1.98}, "bonded_neighbours_Å": {"Zr99": "O106 1.98, O75 2.00, O96 2.13, O78 2.26, O105 2.27, O102 2.28", "O106": "Zr82 1.98, Zr99 1.98"}, "bader_charges_e": {"Zr99": 2.65, "O106": -1.21}, "gap_eV": {"r²SCAN+rVV10": 4.17, "HSE06-D3(BJ)": 5.26}, "band_edges_from_the_vacuum_eV": {"r²SCAN+rVV10": {"highest_filled": -6.88, "lowest_empty": -2.71}, "HSE06-D3(BJ)": {"highest_filled": -7.57, "lowest_empty": -2.31}}, "dipole_e_Å": 0.0}, {"state": "the arriving gas", "is": "a molecule of BBr₃", "lengths_Å": {"B109–Br110": 1.9}, "bonded_neighbours_Å": {"B109": "Br112 1.90, Br110 1.90, Br111 1.90", "Br110": "B109 1.90"}, "bader_charges_e": {"B109": 1.73, "Br110": -0.58}, "homo_lumo_gap_eV": {"r²SCAN+rVV10": 4.63, "HSE06-D3(BJ)": 5.41}}, {"state": "the path's start", "is": "a minimum", "energy_eV": -3.13, "lengths_Å": {"Br110–Zr99": 4.16, "B109–O106": 1.36, "B109–Br110": 2.19, "O106–Zr99": 2.22}, "bonded_neighbours_Å": {"Zr99": "O96 2.06, O75 2.07, O78 2.13, O105 2.20, O106 2.22, O102 2.28, Br111 2.85", "O106": "B109 1.36, Zr82 2.14, Zr99 2.22", "B109": "O106 1.36, Br112 1.97, Br111 2.12, Br110 2.19", "Br110": "B109 2.19, Zr88 2.91"}, "bader_charges_e": {"Zr99": 2.66, "O106": -1.54, "B109": 1.83, "Br110": -0.57, "sum over the atoms from the gas": 0.12}, "gap_eV": {"r²SCAN+rVV10": 3.77, "HSE06-D3(BJ)": 4.68}, "dipole_e_Å": -0.53, "other_bonds_since_the_reactants": "Zr88–Br110 and Zr99–Br111 formed"}, {"state": "the saddle", "is": "a saddle", "energy_eV": -3.1, "lengths_Å": {"Br110–Zr99": 4.21, "B109–O106": 1.33, "B109–Br110": 2.52, "O106–Zr99": 2.25}, "angles_deg": {"B109–Br110–Zr99": 45, "O106–Zr99–Br110": 46, "Br110–B109–O106": 103, "Zr99–O106–B109": 112}, "imaginary_wavenumber_per_cm": 97, "stiff_vibrations_per_cm": [1301], "bonded_neighbours_Å": {"Zr99": "O96 2.05, O75 2.06, O78 2.12, O105 2.20, O106 2.25, O102 2.28, Br111 2.91", "O106": "B109 1.33, Zr82 2.17, Zr99 2.25", "B109": "O106 1.33, Br112 1.94, Br111 2.05, Br110 2.52", "Br110": "B109 2.52, Zr88 2.76"}, "bader_charges_e": {"Zr99": 2.66, "O106": -1.55, "B109": 1.9, "Br110": -0.61, "sum over the atoms from the gas": 0.13}, "gap_eV": {"r²SCAN+rVV10": 3.71, "HSE06-D3(BJ)": 4.62}, "dipole_e_Å": -0.45, "other_bonds_since_the_reactants": "Zr88–Br110 and Zr99–Br111 formed"}, {"state": "the path's end", "is": "a minimum", "energy_eV": -3.35, "lengths_Å": {"Br110–Zr99": 5.46, "B109–O106": 1.31, "B109–Br110": 4.77, "O106–Zr99": 2.3}, "stiff_vibrations_per_cm": [1431], "bonded_neighbours_Å": {"Zr99": "O75 2.03, O78 2.10, O96 2.11, O105 2.16, O102 2.24, O106 2.30, Br111 3.03", "O106": "B109 1.31, Zr82 2.22, Zr99 2.30", "B109": "O106 1.31, Br112 1.91, Br111 1.98", "Br110": "Zr88 2.73, Zr98 3.22"}, "bader_charges_e": {"Zr99": 2.66, "O106": -1.55, "B109": 2.0, "Br110": -0.68, "sum over the atoms from the gas": 0.14}, "gap_eV": {"r²SCAN+rVV10": 3.71, "HSE06-D3(BJ)": 4.64}, "dipole_e_Å": -0.2, "other_bonds_since_the_reactants": "Zr88–Br110, Zr98–Br110 and Zr99–Br111 formed"}]}, "structures": {"about": "Positions in Å of the reacting groups and the atoms that hold them, with the vacuum along +z. The minima and saddles are r²SCAN+rVV10's. The slab is periodic in its plane, so two bonded atoms may be printed a cell apart.", "the path's start": "O75 -0.28 2.65 12.39; O78 -3.04 3.62 12.66; Zr82 1.53 1.75 13.25; Zr88 2.03 5.73 13.48; O96 0.02 5.15 13.65; Zr98 5.13 7.26 13.88; Zr99 -1.31 3.60 13.90; O102 -2.40 1.63 14.25; O105 -2.38 5.48 14.30; O106 0.49 2.70 14.86; B109 0.63 3.08 16.15; Br110 1.89 4.86 16.25; Br111 -1.29 3.77 16.75; Br112 1.35 1.78 17.45", "the saddle": "O75 -0.28 2.63 12.39; O78 -3.04 3.63 12.66; Zr82 1.54 1.74 13.24; Zr88 2.03 5.73 13.51; O96 0.01 5.15 13.62; Zr98 5.13 7.26 13.89; Zr99 -1.31 3.60 13.88; O102 -2.40 1.64 14.25; O105 -2.37 5.48 14.31; O106 0.49 2.71 14.89; B109 0.54 3.02 16.18; Br110 1.82 5.20 16.21; Br111 -1.29 3.72 16.79; Br112 1.51 1.98 17.50", "the path's end": "O75 -0.24 2.75 12.39; O78 -3.01 3.65 12.64; Zr82 1.57 1.76 13.22; Zr88 2.07 5.79 13.48; O96 0.10 5.22 13.89; Zr98 5.09 7.27 13.97; Zr99 -1.30 3.64 13.87; O102 -2.36 1.71 14.27; O105 -2.36 5.48 14.30; O106 0.49 2.67 14.94; B109 0.37 2.70 16.24; Br110 2.54 6.94 15.91; Br111 -1.22 3.68 16.90; Br112 1.55 1.89 17.50"}, "notes_on_the_results": {"doubts": ["The bond B109–O106 is already made at the path's start, so the reagent is chemically bound there. No saddle was located for that bond's forming."]}, "run_times": ["search for a molecule's low forms with the learned potential OrbMol-v2 (4 atoms): 11 s on 8 vCPUs (AMD EPYC).", "search for the step's paths with the learned potential PET-MAD and D3(BJ) (112 atoms): 2,558 s on 16 vCPUs (Intel Xeon).", "r²SCAN+rVV10 relaxation, with the learned potential PET-MAD choosing the steps, 8 runs (108 to 112 atoms): 33 to 108 s each on 16 vCPUs (AMD EPYC, Intel Xeon).", "r²SCAN+rVV10 single point, with a search for lower electronic states, 11 runs (108 to 112 atoms): 59 to 277 s each on 16 vCPUs (AMD EPYC, AMD EPYC 9755, Intel Xeon).", "r²SCAN+rVV10 relaxation of a molecule in the DFT code, with the learned potential PET-MAD choosing the steps (4 atoms): 33 s on 8 vCPUs (AMD EPYC).", "r²SCAN+rVV10 single point of a molecule in the DFT code, with a search for lower electronic states (4 atoms): 36 s on 8 vCPUs (AMD EPYC).", "r²SCAN+rVV10 search for saddles and their ends in the DFT code, with the learned potential PET-MAD choosing the steps, 2 runs (112 atoms): 1,729 to 2,366 s each on 16 vCPUs (Intel Xeon).", "search for the lowest product with the learned potential PET-MAD and D3(BJ) (112 atoms): 302 s on 16 vCPUs (AMD EPYC).", "rev-vdW-DF2 single point of a molecule in the DFT code, with a search for lower electronic states (4 atoms): 14 s on 8 vCPUs (AMD EPYC).", "RPBE single point of a molecule in the DFT code, with a search for lower electronic states (4 atoms): 9 s on 8 vCPUs (AMD EPYC).", "HSE06-D3(BJ) single point of a molecule in the DFT code, with a search for lower electronic states (4 atoms): 16 s on 8 vCPUs (AMD EPYC).", "ωB97M-V single point of a molecule in the DFT code, with a search for lower electronic states (4 atoms): 49 s on 8 vCPUs (AMD EPYC).", "rev-vdW-DF2 single point, with a search for lower electronic states (108 atoms): 33 s on 16 vCPUs (AMD EPYC).", "RPBE single point, with a search for lower electronic states (108 atoms): 26 s on 16 vCPUs (AMD EPYC).", "HSE06-D3(BJ) single point, with a search for lower electronic states (108 atoms): 19 s on one H200.", "ωB97M-V single point, with a search for lower electronic states (108 atoms): 31 s on one H200.", "rev-vdW-DF2 single points on 3 structures in the DFT code, with a search for lower electronic states (112 atoms): 292 s on 16 vCPUs (AMD EPYC 9755).", "RPBE single points on 3 structures in the DFT code, with a search for lower electronic states (112 atoms): 90 s on 16 vCPUs (AMD EPYC).", "HSE06-D3(BJ) single points on 3 structures in the DFT code, with a search for lower electronic states (112 atoms): 2,695 s on 16 vCPUs (Intel Xeon).", "ωB97M-V single points on 3 structures in the DFT code, with a search for lower electronic states (112 atoms): 6,196 s on 16 vCPUs (Intel Xeon).", "r²SCAN+rVV10 force constants by finite differences in the DFT code, 4 runs (108 to 112 atoms): 280 to 696 s each on 16 vCPUs (AMD EPYC, Intel Xeon).", "r²SCAN+rVV10 force constants by finite differences in the DFT code (4 atoms): 62 s on 8 vCPUs (AMD EPYC)."]}